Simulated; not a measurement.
{"formula": "RhPt2", "space_group": "I4/mmm", "property": "relaxed structure and formation energy", "method": {"name": "r²SCAN", "program": "dft", "known_error": "On alloys and other crystals with few anions or none in our tests, it missed measured formation enthalpies by 0.05 eV per atom and volumes by 1.5% on average. Its competing phases and elements may have used any of our builds. Put on one zero, their energies agreed within 0.13 meV per atom in nine of ten, but about one magnetic run in fifty ended in another state."}, "notes": ["A learned potential took the relaxation's first steps, and DFT finished it. No distortion of lower symmetry was looked for, except any that an order of spins or orbitals brings, so the crystal may be unstable against one.", "The values with spin–orbit coupling rest on a further run, with no atom moved and the spins started along c. All the others leave it out.", "The hull is built from a list of measured and predicted phases of these elements, in the same method. Most of those were relaxed by a learned potential and then loosely by DFT, which in a few left the potential's cell as it was.", "In our tests the cohesive energies of 22 transition metals missed by 0.4 eV per atom on average, and a compound carries its elements' errors in proportion.", "The states at the Fermi level are averaged over about 0.1 eV.", "The formation energy is relative to fcc Rh and fcc Pt.", "The magnetic orders were compared without spin–orbit coupling, which is strong on Rh, and can change which is lowest.", "r²SCAN can give a metal moments that are too large, or that the real one lacks, and can choose the wrong order."], "values": {"formation_energy_eV_per_atom": -0.03, "energy_above_hull_meV_per_atom": 0, "cohesive_energy_eV_per_atom": 5.63, "band_gap_eV": 0.0, "states_at_fermi_level_per_eV_per_atom": 1.03, "unenhanced_sommerfeld_coefficient_mJ_per_K2_per_mol_of_atoms": 2.44, "density_g_per_cm3": 18.28, "volume_Å3_per_atom": 14.93, "magnetic_order": "ferromagnetic", "kind_of_order_is_decided_in_this_method": true, "net_moment_μB_per_formula_unit": 2.02, "formation_energy_with_spin_orbit_eV_per_atom": -0.027, "band_gap_with_spin_orbit_eV": 0.0, "states_at_fermi_level_with_spin_orbit_per_eV_per_atom": 1.16, "dimensions_of_bonding": 3, "is_polar": false, "nearest_neighbours_Å": {"Rh–Pt": 2.74}, "neighbours": {"Rh": "8 Pt at 2.74 Å and 4 Rh at 2.75 Å [cuboctahedron]", "Pt": "4 Rh at 2.74 Å and 8 Pt (4 at 2.75 and 4 at 2.83 Å) [cuboctahedron]"}, "lowest_mixture_of_other_formulas": [{"formula": "RhPt3", "space_group": "I4/mmm", "share_of_atoms": 0.667, "formation_energy_eV_per_atom": -0.025, "structure_is_from": "the Materials Project"}, {"formula": "RhPt", "space_group": "I4_1/amd", "share_of_atoms": 0.333, "formation_energy_eV_per_atom": -0.029, "structure_is_from": "Alexandria"}], "energy_above_that_mixture_meV_per_atom": -4}, "structure": {"cell": {"a": 2.752, "c": 11.826}, "sites": [["Rh", "2a", 0, 0, 0], ["Pt", "4e", 0, 0, 0.337]], "relaxed_in": "r²SCAN", "before_relaxation": {"source": "a calculated one from the Alexandria database", "space_group": "I4/mmm", "cell": {"a": 2.778, "c": 11.787}, "sites": [["Rh", "2a", 0, 0, 0], ["Pt", "4e", 0, 0, 0.3362]]}}, "notes_on_the_results": {"notes": ["Another structure of this formula, one from Alexandria in space group Immm, lies 2 meV per atom above the crystal, which counts as a tie, and has nearly the same volume."]}, "run_times": {"relaxation_and_ground_state": ["The learned potential PET-MAD, first guess at the structure, which DFT may not use (3 atoms): 16 s on 4 vCPUs (AMD EPYC).", "r²SCAN single point, 11 runs: from 3 s (3 atoms, 1,125 k-points, light settings) to 11 s (6 atoms, 512 k-points, spin-polarised, light settings) on 4 vCPUs, summing to 74 s.", "r²SCAN single point, 4 runs (spin-polarised): from 7 s (12 atoms, 288 k-points, light settings) to 20 s (6 atoms, 576 k-points, light settings) on 16 vCPUs, summing to 53 s.", "r²SCAN relaxation, 2 runs (spin-polarised): 10 s (3 atoms, 800 k-points, 6 steps) and 11 s (6 atoms, 392 k-points, 5 steps) on 4 vCPUs (AMD EPYC).", "r²SCAN relaxation, 2 runs (spin-polarised): 19 s (3 atoms, 4,608 k-points, 6 steps) and 21 s (6 atoms, 2,304 k-points, 4 steps) on 16 vCPUs (Intel Xeon).", "r²SCAN single point with band energies (3 atoms, 4,608 k-points, bands at 387 k-points, spin-polarised): 21 s on 4 vCPUs (AMD EPYC).", "r²SCAN single point with density of states (3 atoms, 3,087 k-points, spin-polarised): 14 s on 4 vCPUs (AMD EPYC).", "r²SCAN+SOC single point with density of states (3 atoms, 3,087 k-points): 13 s on 16 vCPUs (AMD EPYC).", "Together these used 38 vCPU-minutes."]}}